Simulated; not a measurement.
{"formula": "Tl2GaCrCl6", "space_group": "P-1", "property": "relaxed structure and formation energy", "method": {"name": "r²SCAN+U+rVV10 (U = 1 eV on Cr)", "program": "our DFT code", "known_error": "On oxides and halides with a U in our tests, it missed measured formation enthalpies by 0.03 eV per atom and volumes by 2% on average. Its competing phases and elements may have used any of our builds. Put on one zero, their energies agreed within 0.13 meV per atom in nine of ten, but about one magnetic run in fifty ended in another state."}, "notes": ["A learned potential took the relaxation's first steps, and DFT finished it. No distortion of lower symmetry was looked for, except any that an order of spins or orbitals brings, so the crystal may be unstable against one.", "The values with spin–orbit coupling rest on a further run, with no atom moved and the spins started along c. All the others leave it out. In our tests on six compounds, our DFT code and VASP differed by 0.01 eV per atom on average in the coupling's effect on the formation energy.", "The hull is built from a list of measured and predicted phases of these elements, in the same method. Most of those were relaxed by a learned potential and then loosely by DFT, which in a few left the potential's cell as it was.", "The energies of the metals with a U, and of O₂, F₂ and Cl₂, each have a shift that is fitted to measured formation enthalpies.", "A label such as Cl1 counts that element's sites, in the structure's order.", "The formation energy is relative to hcp Tl, α-Ga, Cr's fitted energy and Cl₂'s fitted energy.", "Our list of phases has no other structure of this formula, so none was compared.", "Its gap is called direct or indirect in the zone of the magnetic cell, which is twice as large as the crystal's primitive cell and folds its bands.", "In our tests on five chlorides and bromides, the gap in r²SCAN with a U was up to 1.5 eV too narrow.", "r²SCAN+U+rVV10 can choose the wrong magnetic order, or give one to a crystal that really has none."], "structure": {"cell": {"a": 7.06, "b": 7.083, "c": 7.105, "alpha": 61.51, "beta": 61.63, "gamma": 60.48}, "sites": [["Tl", "2i", 0.2468, 0.2531, 0.2575], ["Ga", "1a", 0, 0, 0], ["Cr", "1h", 0.5, 0.5, 0.5], ["Cl", "2i", 0.2387, 0.2981, 0.7103], ["Cl", "2i", 0.2406, 0.782, 0.6804], ["Cl", "2i", 0.3272, 0.7077, 0.2114]], "relaxed_in": "r²SCAN+U+rVV10 (U = 1 eV on Cr)", "before_relaxation": {"source": "a calculated one from the Alexandria database", "space_group": "R-3", "cell": {"a": 7.48, "c": 17.211}, "sites": [["Tl", "6c", 0, 0, 0.2601], ["Ga", "3a", 0, 0, 0], ["Cr", "3b", 0, 0, 0.5], ["Cl", "18f", 0.0429, 0.458, 0.2463]]}}, "values": {"formation_energy_eV_per_atom": -1.189, "energy_above_hull_meV_per_atom": 68, "band_gap_eV": 1.24, "gap_is_direct": true, "least_direct_gap_eV": 1.24, "density_g_per_cm3": 4.78, "volume_Å3_per_atom": 25.8, "magnetic_order": "antiferromagnetic", "kind_of_order_is_decided_in_this_method": true, "net_moment_μB_per_formula_unit": 0.0, "formation_energy_with_spin_orbit_eV_per_atom": -1.15, "band_gap_with_spin_orbit_eV": 1.23, "dimensions_of_bonding": 3, "is_polar": false, "nearest_neighbours_Å": {"Cr–Cl": 2.36, "Ga–Cl": 2.74, "Tl–Cl": 3.26}, "neighbours": {"Tl": "10 Cl at 3.26 to 3.80 Å [2 more Cl at 4.01 to 4.03 Å]", "Ga": "6 Cl (4 at 2.74 and 2 at 2.76 Å) [GaCl₆ octahedron, angles 86 to 94°]", "Cr": "6 Cl (2 at 2.36 and 4 at 2.37 Å) [CrCl₆ octahedron]", "Cl1": "1 Cr at 2.37 Å, 1 Ga at 2.76 Å (Cr–Cl–Ga 168°) and 4 Tl (2 at 3.33 to 3.35 and 2 at 3.77 to 3.80 Å)", "Cl2": "1 Cr at 2.37 Å, 1 Ga at 2.74 Å (Cr–Cl–Ga 161°) and 3 Tl (1 at 3.26, 1 at 3.38 and 1 at 3.73 Å)", "Cl3": "1 Cr at 2.36 Å, 1 Ga at 2.74 Å (Cr–Cl–Ga 160°) and 3 Tl (1 at 3.26, 1 at 3.38 and 1 at 3.77 Å)"}, "lowest_mixture_of_other_formulas": [{"formula": "TlGaCl3", "space_group": "P2_1/c", "share_of_atoms": 0.5, "formation_energy_eV_per_atom": -1.224, "structure_is_from": "Alexandria"}, {"formula": "TlCrCl3", "space_group": "Pnma", "share_of_atoms": 0.5, "formation_energy_eV_per_atom": -1.292, "structure_is_by_analogy": true}], "energy_above_that_mixture_meV_per_atom": 68}, "notes_on_the_results": {"notes": ["The crystal's relaxation began in space group R-3 with 10 atoms in the primitive cell, and didn't keep that symmetry.", "Through its 10 Cl, Tl shares faces with 2 Tl, 2 Ga and 2 Cr, edges with 4 Tl, 2 Ga and 2 Cr, and corners with 8 Tl. Through its 6 Cl, Ga shares faces with 4 Tl, edges with 4 Tl, and corners with 6 Cr. Through its 6 Cl, Cr shares faces with 4 Tl, edges with 4 Tl, and corners with 6 Ga.", "Occupations of the d shells' natural orbitals, out of 1 for each spin, with U = 1 eV on Cr: Cr, majority 0.99 × 3, 0.42 × 2 and minority 0.24 × 2, 0.07 × 3."]}, "run_times": {"relaxation_and_ground_state": ["The learned potential PET-OMat, first guess at the structure, which DFT may not use (10 atoms): 9 s on 4 vCPUs (AMD EPYC).", "Our DFT code, r²SCAN+U+rVV10 single point, 4 runs (10 atoms): from 7 s (50 k-points, light settings) to 12 s (4×4×4 k-mesh, spin-polarised, light settings) on 4 vCPUs (Intel Xeon), summing to 37 s.", "Our DFT code, r²SCAN+U+rVV10 single point, 3 runs (20 atoms, spin-polarised, light settings): from 11 s (25 k-points) to 23 s (32 k-points) on 16 vCPUs (Intel Xeon), summing to 49 s.", "Our DFT code, r²SCAN+U+rVV10 relaxation, 4 runs (spin-polarised): from 11 s (10 atoms, 50 k-points, 7 steps) to 2.5 min (20 atoms, 108 k-points, 13 steps) on 16 vCPUs (Intel Xeon), summing to 3.3 min.", "Our DFT code, r²SCAN+U+rVV10 single point with band energies, 3 runs (20 atoms, spin-polarised): from 12 s (18 k-points, bands at 10 k-points) to 81 s (108 k-points, bands at 88 k-points) on 16 vCPUs (Intel Xeon), summing to 2.4 min.", "Our DFT code, r²SCAN+U+rVV10+SOC single point with band energies (20 atoms, 18 k-points, bands at 10 k-points): 29 s on 16 vCPUs (Intel Xeon).", "Together these used 1.9 vCPU-hours."]}}